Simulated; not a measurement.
{"formula": "LaYS2F2", "space_group": "P4mm", "property": "refractive index and optical absorption", "method": {"name": "r²SCAN by independent particles, moved to HSE06's gap, without excitons, local fields, phonons or spin–orbit coupling", "program": "dft", "known_error": "In our tests on 54 crystals with direct gaps over 1.2 eV, it missed the refractive index measured below the gap by 3% on average, while Abbe numbers were about a quarter too high, and absorption near the edge was often only half the measured."}, "notes": ["r²SCAN misplaces the f levels of La, so the transitions from or to them are unreliable.", "The onsets share the error of HSE06's gap. In our tests on 150 semiconductors to which it gave 1 to 4 eV, HSE06 missed the measured gap by 0.3 eV on average, and was up to about 1 eV too narrow in ionic ones.", "The remaining notes are on the crystal's structure and ground state.", "The gap in r²SCAN is typically 20 to 30% too narrow, by our tests."], "values": {"refractive_index_at_long_wavelengths": 2.3, "electronic_permittivity": 5.29, "refractive_index_at_589_nm": 2.41, "refractive_index_at_589_nm_by_polarisation": {"across c": 2.47, "along c": 2.27}, "birefringence_at_long_wavelengths": 0.16, "birefringence_at_589_nm": 0.208, "abbe_number": null, "onset_of_direct_absorption_at_1_per_μm_eV": 2.77, "onset_above_band_gap_eV": 0.51, "onset_of_direct_absorption_at_10_per_μm_eV": 4.39, "direct_absorption_at_589_nm_per_μm": 0, "efficiency_of_an_ideal_solar_cell_0.5_μm_thick_by_direct_absorption_percent": 7.7}, "structure": {"cell": {"a": 3.919, "c": 6.918}, "sites": [["La", "1a", 0, 0, 0], ["Y", "1b", 0.5, 0.5, 0.4581], ["S", "1a", 0, 0, 0.5713], ["S", "1b", 0.5, 0.5, 0.8659], ["F", "2c", 0.5, 0, 0.2359]], "relaxed_in": "r²SCAN", "starting_structure": "a calculated one from the Open Quantum Materials Database"}, "ground_state": {"method": "r²SCAN", "program": "dft", "energy_above_hull_meV_per_atom": 32, "magnetic_order": "none"}, "notes_on_the_results": {"notes": ["Every transition is moved up by 0.47 eV, which makes the least direct gap 2.26 eV, as in HSE06. That is also its band gap.", "The transition across r²SCAN's least direct gap, at Γ, is forbidden or nearly so: its Kane energy 2|p|²/m is under 0.01 eV. The first transition at that point whose mean Kane energy is 1 eV or more lies 1.49 eV higher.", "Direct absorption that is under 1 per μm, but can still matter in a thick piece, begins at the least direct gap of 2.26 eV.", "Some polarisation reaches 1 per μm at 2.69 eV, and at 4.11 eV all of them do, a spread of 1.43 eV. By axis, it is first reached at 2.69 eV across c and 4.11 eV along c.", "Up to 9 eV, the mean ε₂, smoothed, has peaks of 8.1 at 6.3 eV and 9.2 at 7.2 eV.", "The mean index rises by 0.0988 from 656 to 486 nm, for an Abbe number of 14.3, which doesn't count, since the crystal absorbs at or near those wavelengths.", "Sunlight (AM1.5G) offers 9.6 mA/cm² above the band gap of 2.26 eV, of which a film 500 nm thick on a mirror, with no reflection at its front, absorbs 4.3. With only the radiative loss of a perfect absorber with that gap, a film's efficiency would be 7.7%."]}, "run_times": {"this_property": ["HSE06 single point with band energies (6 atoms, 108 k-points, bands at 2 k-points): 17 s on 16 vCPUs (AMD EPYC).", "r²SCAN single point with independent-particle optics, 2 runs (6 atoms, 150 k-points): 8 s (1 k-point for the optics, 27 empty bands) and 1.7 min (39 empty bands) on 4 vCPUs (AMD EPYC).", "Together these used 12 vCPU-minutes."]}}